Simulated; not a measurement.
{"formula": "Cs2ZnOs(CN)6", "space_group": "Fm-3m", "property": "large polarons", "method": {"name": "r²SCAN, by Fröhlich's model and Feynman's solution of it, from the band masses, the Born charges and the vibrations at Γ", "program": "dft", "known_error": "In our tests on six simple semiconductors and halides, the electrons' coupling lay within 20% of the value that follows from measurements in five (listed by Devreese, arXiv:cond-mat/0004497) and was half of it in CuCl (whose measured phonon we took from memory), and holes, edges of d or f bands and compounds of Pb, Bi or Po weren't tested."}, "notes": ["Spin–orbit coupling is left out. Where an edge is made of the levels of Os, other than s levels, it can change that carrier's mass severalfold, and the other values change with the mass.", "Masses are in electron masses, at the polar phonons' energy from each band edge, and α is the Fröhlich coupling. The model leaves out short-range forces, which can trap a carrier whatever its α.", "The remaining notes are on the crystal's structure and ground state.", "The gap in r²SCAN is typically 20 to 30% too narrow, by our tests.", "With spin–orbit coupling a gap in r²SCAN is usually too narrow, so it needn't be nearer the real one than the gap without."], "caution": "Some of these results are doubtful; see the notes after them.", "values": {"electron_frohlich_coupling": null, "electron_polaron_binding_meV": null, "electron_polaron_mass_m_e": null, "hole_frohlich_coupling": null, "hole_polaron_binding_meV": null, "hole_polaron_mass_m_e": null, "mean_longitudinal_polar_phonon_meV": null}, "structure": {"cell": {"a": 10.614}, "sites": [["Cs", "8c", 0.25, 0.25, 0.25], ["Zn", "4a", 0, 0, 0], ["Os", "4b", 0.5, 0.5, 0.5], ["C", "24e", 0.31, 0, 0], ["N", "24e", 0.2, 0, 0]], "relaxed_in": "r²SCAN", "starting_structure": "a calculated one from the Materials Cloud three-dimensional crystals database, as copied in the data set Massive Atomic Diversity"}, "ground_state": {"method": "r²SCAN", "program": "dft", "energy_above_hull_meV_per_atom": 0, "magnetic_order": "none"}, "notes_on_the_results": {"notes": ["A vibration at Γ is imaginary, at 38i cm⁻¹, so the crystal would distort. That vibration's kinetic energy is 76% N and 24% C.", "ε∞ is 3.02. What follows is for the undistorted crystal, and leaves out any vibration that stays imaginary with the long wave's own field. By the others, 1/ε∞ − 1/ε₀, as a mean over directions, is 0.260. The longitudinal polar modes that screen most lie between 6 and 28 meV. One mean stands for them only roughly. Of all this, only ε∞ counts as a value.", "Electrons, at L: the conductivity mass is 1.4, and α uses ⟨√m⟩² = 2.6. Summed over the polar modes, α is 14.23, and with a mean phonon of 15 meV the length √(ħ/2mω) is 10.0 Å. The polaron is bound by 355 meV, and its mass is 2400. With the band's anisotropy, the coupling is taken to add to the polaron's mass as α = 17.75 would in a round band. By direction and band, the masses run from about 1.2 to 30 or more, so one mass stands for them only roughly. The polaron's binding and mass are unsure, since so strongly coupled a carrier may well trap itself and hop, which a large polaron's model doesn't describe. None of these numbers for the electrons counts as a value, since the crystal would distort, and since in some directions their band turns back short of the energy at which its mass is fitted, which can make the conductivity mass several times too light.", "Holes, at X: the conductivity mass is 1.7, and α uses ⟨√m⟩² = 2.4, over 2 bands. Summed over the polar modes, α is 13.61, and with a mean phonon of 15 meV the length √(ħ/2mω) is 10.5 Å. The polaron is bound by 328 meV, and its mass is 2400. With the band's anisotropy, the coupling is taken to add to the polaron's mass as α = 17.09 would in a round band. The bands' mixing, which is left out, would make the polaron heavier. By direction and band, the masses run from about 1.0 to 100 or more, so one mass stands for them only roughly. The polaron's binding and mass are unsure, since so strongly coupled a carrier may well trap itself and hop, which a large polaron's model doesn't describe. None of these numbers for the holes counts as a value, since the crystal would distort."]}, "run_times": {"this_property": ["r²SCAN DFPT Γ-point phonons, permittivity and Born charges with their ground state (16 atoms, 3×3×3 k-mesh, further k-points of its own for the field's response): 18 s on 16 vCPUs (AMD EPYC).", "r²SCAN single point with band energies (16 atoms, 3×3×3 k-mesh, bands at 35 k-points): 11 s on 4 vCPUs (AMD EPYC).", "r²SCAN single point with band energies (16 atoms, 3×3×3 k-mesh, bands at 56 k-points): 9 s on 16 vCPUs (AMD EPYC).", "Together these used 7.9 vCPU-minutes."]}}